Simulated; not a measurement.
{"subject": "A step of wet etching: the Ge–Te bond of GeH₂(OH)–TeGeH₃, attacked in water by H₃O⁺ (hydrolysis), with 3 further water molecules", "context": "The cluster is a free molecule that stands for one site of GeTe, with no lattice to hold it. The etchant is met in acid baths. Clusters and etchants are crossed systematically, so this needn't be a workable etch, and one step's rate isn't a film's etch rate.", "cluster_smiles": "[OH][GeH2:1][Te:2][GeH3]", "etchant_smiles": "[OH3+:3]", "numbered_atoms": "1 is the centre, 2 leaves it, and 3 or an atom like it attacks. Protons on N, O, S and halogens are free to move, so the names are of the starting forms.", "total_charge": 1, "method": {"search": "A learned potential (OrbMol-v2), with a correction for the solvent that we fitted to DFT, searched at random for the complexes, intermediates and saddles, with protons passing directly or by way of the other molecules. It kept only paths on which the named etchant breaks the named bond, though a water may bind the centre too, and which leave the cluster's other bonds whole. So an attack by another of the molecules, on another bond or on a capping group may be faster. Most of that search ran on a quicker network that we taught to copy the potential, which then refined the lowest. All structures are closed shells, so no path by way of radicals, or of the solid's own electrons and holes, was searched.", "structures_and_vibrations": "B3LYP-D4 in PySCF, in a C-PCM continuum of water with SMD's radii (but at least 2 Å for metals), then converged the lowest candidates, followed each saddle downhill to both its ends by relaxations in short steps, and gave the vibrations, by differences of its forces. Its basis is def2-SVP on H to F, and def2-TZVP on heavier atoms without the main groups' f functions, with diffuse functions on N, chalcogens and halogens. Every structure, vibration and energy here is from DFT or beyond. ", "energies": "Final energies are single points by PySCF, in the def2-TZVPD basis with density fitting, in SMD's continuum of water at 25 °C, with SMD18's radii for Br and I and at least 2 Å for each metal. Elements past Kr have def2's scalar-relativistic core potentials, and there is no other relativity, no spin–orbit coupling and no counterpoise correction. The second continuum is C-PCM, with 1.2 times the van der Waals radii (1.32 Å for H, and at least 2.4 Å for metals) and no surface tensions. The values in a vacuum are on the same structures. There most ions with two or more negative charges don't bind their last electrons, which only the basis holds in. CCSD(T) is a composite estimate of its basis limit in a vacuum, with ωB97M-V's solvation energy added: Hartree–Fock in quadruple zeta, MP2's correlation extrapolated from triple and quadruple zeta (both by PySCF), and Psi4's DLPNO-CCSD(T) less its local MP2 in triple zeta, with its normal cut-offs, but for a tight one on pairs and looser ones on triples. The bases are jun-cc-pV(n+d)Z for H, B to F and Al to Cl, cc-pwCVnZ for the d block, and aug-cc-pwCVnZ less its highest diffuse shell for the heavier p block, with core potentials from Cu on. The d block's outer cores and the heavier p block's d shells are correlated, and other cores are frozen. On 14 small reactions of ours, the local approximation was 0.014 eV (0.6% of their mean size) from canonical CCSD(T) on average, and at most 0.04 eV (3%), and bound every complex a little too weakly.", "charges_and_bond_orders": "Charges, Wiberg's bond orders (both in intrinsic atomic orbitals) and frontier levels are ωB97M-V's in SMD. Atoms are numbered by their lines in that point's own structure, and angles are in degrees.", "free_energies": "A free energy adds to each method's energy the zero-point and thermal terms of a rigid rotor and harmonic oscillator, with Grimme's free-rotor entropy for soft modes, at 1 mol/L. Each state is the lowest arrangement that was found for it, with no symmetry number or entropy of conformers, so values are for one bond. Changes of conformer and of hydrogen bonds, the moves of protons away from an intermediate's centre or within the reactants' and products' complexes, and a metal's uptake of water are all taken to be fast.", "barriers_and_rates": "The barrier is the largest rise in free energy along the path, from the separate reactants, their complex, or any intermediate that is reached before that rise's top. B3LYP-D4, with estimated thermal terms, judges which minima off the path are so reached. But where such a minimum seemed deep enough to raise the barrier, and its way in lay within about 30 kJ/mol of that top, ωB97M-V at 25 °C settles it for all methods. Every method's barrier is along the path that is lowest by ωB97M-V, which needn't be its own lowest. Rates are Eyring's, with no tunnelling or recrossing. The continuum is that of pure water at 25 °C at every temperature, which is a rough stand-in for a hot or concentrated bath, and its own entropy is counted in the energy. Bringing molecules together costs a gas's entropy here, so a barrier from the separate reactants probably grows too fast with temperature, by roughly 15 kJ/mol in 100 K, and these rates give no reliable activation energy."}, "known_errors": "These calculations missed their check against measurements, in every method. On 31 measured rates of molecules in water, ωB97M-V's barriers are 13 kJ/mol (17%) off on average, which is over a hundredfold in rate. It orders 49 of 53 clearly different pairs of molecules' rates rightly, but its differences are about as far off as the measured ones are large. Against 19 etch rates of Si, Ge and their compounds, each taken as one site's barrier, it's 27 kJ/mol (30%) off, and orders only 16 of 21 clear pairs rightly, so it doesn't predict selectivities. Its 22 activation energies are 30 kJ/mol (51%) too low on average. No molecule tested an oxidation, fluoride's attack on Si, or any bond of Si or Ge but Si–O, and nothing tested HfO₂, ZrO₂, a low-k film or any III–V compound but AlN. H₃O⁺ has to stay beside the bond, and one of its own few waters attacks, so its barrier is probably higher than in a bath. Water's own path also runs in such a bath, so a barrier above water's doesn't mean that this etchant slows the step. In our own tests, three new searches in place of the one, with an earlier and less thorough way of following them up, moved 102 barriers by 4 kJ/mol (6%) on average, 13 of them by over 10, and by at most 26. Converging and vibrating the structures again in a triple-zeta basis on every atom moved 21 smaller cases' barriers by 1.2 kJ/mol (1.4%) on average, and by at most 4. The forces leave out the grid's response. Adding it, on a finer grid, moved 34 structures' free energies by 0.3 kJ/mol on average (0.4% of a typical barrier), and by at most 3.", "separate_reactants": {"about": "The zero of every level is the cluster alone at 1 mol/L, and the etchant together with its waters at 1 mol/L, each in the continuum.", "cluster": {"centre": "Ge2", "centre's_charge": 0.75, "centre's_neighbours": [{"atoms": "Ge2–Te3", "group": "Te(Ge), which leaves", "length_ang": 2.576, "bond_order": 1.01, "charge": -0.18}, {"atoms": "Ge2–O1", "group": "OH", "length_ang": 1.825, "bond_order": 0.73, "charge": -0.89, "hydrogen_bonds_accepted": 0, "angle_from_the_leaving_atom": 111}, {"atoms": "Ge2–H6", "group": "H", "length_ang": 1.534, "bond_order": 0.93, "charge": -0.09, "angle_from_the_leaving_atom": 112}, {"atoms": "Ge2–H7", "group": "H", "length_ang": 1.539, "bond_order": 0.92, "charge": -0.09, "angle_from_the_leaving_atom": 108}], "highest_filled_eV": -8.332, "lowest_empty_eV": 0.651}, "etchant_with_its_waters": {"molecules": "H₃O⁺ + 3 H₂O", "highest_filled_eV": -12.24, "imaginary_modes_counted_as_real_per_cm": ["30i"]}}, "mechanism": "direct: no adduct of the new group was found to lie on the path", "lowest_path_found": [{"point": "the reactants' complex", "molecules": "Ge₂TeH₇O⁺ + 4 H₂O", "free_energy_at_25_C_kJ_per_mol": {"ωB97M-V": 22.1, "PBE0-D3(BJ)": 14.4, "r²SCAN-D4": 19.6, "LC-ωPBE-D3(BJ)": 21.7, "ωB97M-V in C-PCM": 33.2}, "energy_without_thermal_terms_by_ωB97M-V_kJ_per_mol": -45.4, "centre": "Ge2", "centre's_charge": 0.72, "centre's_neighbours": [{"atoms": "Ge2–Te3", "group": "Te(Ge), which leaves", "length_ang": 2.555, "bond_order": 1.07, "charge": -0.09}, {"atoms": "Ge2–O1", "group": "OH₂", "length_ang": 1.897, "bond_order": 0.58, "charge": -0.7, "hydrogen_bonds_accepted": 0, "angle_from_the_leaving_atom": 111}, {"atoms": "Ge2–H10", "group": "H", "length_ang": 1.529, "bond_order": 0.95, "charge": -0.05, "angle_from_the_leaving_atom": 112}, {"atoms": "Ge2–H11", "group": "H", "length_ang": 1.53, "bond_order": 0.94, "charge": -0.06, "angle_from_the_leaving_atom": 114}]}, {"point": "saddle 1", "what": "Between the two ends of its descents, H16 moves from O5 to Te3, H17 moves from O8 to O5 and H23 moves from O1 to O8.", "unstable_mode_per_cm": "304i", "that_mode_mostly_changes": ["O5–H16", "Te3–H16"], "free_energy_at_25_C_kJ_per_mol": {"ωB97M-V": 106.5, "PBE0-D3(BJ)": 93.1, "r²SCAN-D4": 91.0, "LC-ωPBE-D3(BJ)": 103.1, "ωB97M-V in C-PCM": 122.4}, "energy_without_thermal_terms_by_ωB97M-V_kJ_per_mol": 48.9, "centre": "Ge2", "centre's_charge": 0.81, "centre's_neighbours": [{"atoms": "Ge2–Te3", "group": "TeH(Ge), which leaves", "length_ang": 2.643, "bond_order": 0.89, "charge": 0.24}, {"atoms": "Ge2–O1", "group": "OH", "length_ang": 1.8, "bond_order": 0.79, "charge": -0.84, "hydrogen_bonds_accepted": 1, "angle_from_the_leaving_atom": 109}, {"atoms": "Ge2–H10", "group": "H", "length_ang": 1.533, "bond_order": 0.93, "charge": -0.07, "angle_from_the_leaving_atom": 107}, {"atoms": "Ge2–H11", "group": "H", "length_ang": 1.529, "bond_order": 0.94, "charge": -0.06, "angle_from_the_leaving_atom": 107}], "other_changing_bonds": [{"atoms": "Te3–H16", "length_ang": 1.775, "bond_order": 0.77}, {"atoms": "O5–H16", "length_ang": 1.527, "bond_order": 0.2}]}, {"point": "intermediate 1", "what": "an intermediate with the bond whole", "molecules": "Ge₂TeH₇O⁺ + 4 H₂O", "free_energy_at_25_C_kJ_per_mol": {"ωB97M-V": 93.2, "PBE0-D3(BJ)": 90.3, "r²SCAN-D4": 90.6, "LC-ωPBE-D3(BJ)": 91.9, "ωB97M-V in C-PCM": 125.6}, "energy_without_thermal_terms_by_ωB97M-V_kJ_per_mol": 36.8, "centre": "Ge2", "centre's_charge": 0.84, "centre's_neighbours": [{"atoms": "Ge2–Te3", "group": "TeH(Ge), which leaves", "length_ang": 2.669, "bond_order": 0.85, "charge": 0.42}, {"atoms": "Ge2–O1", "group": "OH", "length_ang": 1.794, "bond_order": 0.8, "charge": -0.84, "hydrogen_bonds_accepted": 1, "angle_from_the_leaving_atom": 106}, {"atoms": "Ge2–H10", "group": "H", "length_ang": 1.531, "bond_order": 0.93, "charge": -0.07, "angle_from_the_leaving_atom": 106}, {"atoms": "Ge2–H11", "group": "H", "length_ang": 1.527, "bond_order": 0.94, "charge": -0.06, "angle_from_the_leaving_atom": 107}]}, {"point": "saddle 2", "what": "Between the two ends of its descents, Ge2–O5 forms and Ge2–Te3 breaks.", "unstable_mode_per_cm": "41i", "that_mode_mostly_changes": ["Ge2–O5"], "free_energy_at_25_C_kJ_per_mol": {"ωB97M-V": 98.0, "PBE0-D3(BJ)": 101.3, "r²SCAN-D4": 98.2, "LC-ωPBE-D3(BJ)": 101.0, "ωB97M-V in C-PCM": 122.8}, "energy_without_thermal_terms_by_ωB97M-V_kJ_per_mol": 44.8, "centre": "Ge2", "centre's_charge": 0.85, "centre's_neighbours": [{"atoms": "Ge2–Te3", "group": "TeH(Ge), which leaves", "length_ang": 2.701, "bond_order": 0.79, "charge": 0.39}, {"atoms": "Ge2–O1", "group": "OH", "length_ang": 1.796, "bond_order": 0.79, "charge": -0.85, "hydrogen_bonds_accepted": 1, "angle_from_the_leaving_atom": 101}, {"atoms": "Ge2–O5", "group": "OH₂", "length_ang": 2.912, "bond_order": 0.07, "charge": -0.82, "hydrogen_bonds_accepted": 0, "angle_from_the_leaving_atom": 176}, {"atoms": "Ge2–H10", "group": "H", "length_ang": 1.523, "bond_order": 0.94, "charge": -0.05, "angle_from_the_leaving_atom": 104}, {"atoms": "Ge2–H11", "group": "H", "length_ang": 1.525, "bond_order": 0.93, "charge": -0.07, "angle_from_the_leaving_atom": 103}]}, {"point": "the products' complex", "molecules": "GeH₄O₂ + GeTeH₄ + H₃O⁺ + 2 H₂O", "free_energy_at_25_C_kJ_per_mol": {"ωB97M-V": 55.5, "PBE0-D3(BJ)": 58.1, "r²SCAN-D4": 54.5, "LC-ωPBE-D3(BJ)": 53.9, "ωB97M-V in C-PCM": 76.8}, "energy_without_thermal_terms_by_ωB97M-V_kJ_per_mol": -3.4, "centre": "Ge2", "centre's_charge": 1.18, "centre's_neighbours": [{"atoms": "Ge2–Te3", "group": "TeH(Ge), which leaves", "length_ang": 4.457, "bond_order": 0, "charge": -0.03}, {"atoms": "Ge2–O1", "group": "OH", "length_ang": 1.823, "bond_order": 0.71, "charge": -0.81, "hydrogen_bonds_accepted": 1}, {"atoms": "Ge2–O5", "group": "OH", "length_ang": 1.816, "bond_order": 0.74, "charge": -0.83, "hydrogen_bonds_accepted": 1}, {"atoms": "Ge2–H10", "group": "H", "length_ang": 1.522, "bond_order": 0.94, "charge": -0.08}, {"atoms": "Ge2–H11", "group": "H", "length_ang": 1.527, "bond_order": 0.92, "charge": -0.09}], "imaginary_modes_counted_as_real_per_cm": ["7i"]}], "barrier": {"at_25_C_kJ_per_mol": {"ωB97M-V": 106.5, "PBE0-D3(BJ)": 101.3, "r²SCAN-D4": 98.2, "LC-ωPBE-D3(BJ)": 103.1, "ωB97M-V in C-PCM": 125.6}, "range_over_the_methods_kJ_per_mol": 27.4, "that_range_as_percent_of_ωB97M-V's_barrier": 26, "by_ωB97M-V_it_runs": "from the separate reactants to saddle 1", "its_parts_by_ωB97M-V_kJ_per_mol": {"energy_in_a_vacuum": 12.5, "the_continuum": 36.4, "zero_point_energy": -2.4, "thermal_enthalpy": -4.0, "minus_T_times_entropy": 63.9}, "the_same_rise_by_the_structures'_B3LYP-D4_kJ_per_mol": 84.6}, "rates": [{"celsius": 25, "barrier_by_ωB97M-V_kJ_per_mol": 106.5, "log10_of_the_rate_per_second_with_1_mol_per_L_of_etchant": {"ωB97M-V": -5.9, "PBE0-D3(BJ)": -4.9, "r²SCAN-D4": -4.4, "LC-ωPBE-D3(BJ)": -5.3, "ωB97M-V in C-PCM": -9.2}, "log10_of_the_dilute_rate_constant_from_the_separate_reactants_by_ωB97M-V_L_per_mol_s": -5.9}, {"celsius": 80, "barrier_by_ωB97M-V_kJ_per_mol": 118.0, "log10_of_the_rate_per_second_with_1_mol_per_L_of_etchant": {"ωB97M-V": -4.6, "PBE0-D3(BJ)": -3.6, "r²SCAN-D4": -3.1, "LC-ωPBE-D3(BJ)": -4.1, "ωB97M-V in C-PCM": -7.2}}, {"celsius": 160, "barrier_by_ωB97M-V_kJ_per_mol": 134.7, "log10_of_the_rate_per_second_with_1_mol_per_L_of_etchant": {"ωB97M-V": -3.3, "PBE0-D3(BJ)": -2.2, "r²SCAN-D4": -1.8, "LC-ωPBE-D3(BJ)": -2.9, "ωB97M-V in C-PCM": -5.2}}], "another_path": {"mechanism": "associative: the centre takes a new group, and the bond breaks afterwards", "points": ["the reactants' complex", "saddle 1", "intermediate 1", {"point": "saddle 3", "what": "Between the two ends of its descents, Ge2–O7 forms.", "unstable_mode_per_cm": "84i", "that_mode_mostly_changes": ["Ge2–O7"], "free_energy_at_25_C_kJ_per_mol": {"ωB97M-V": 102.5, "PBE0-D3(BJ)": 105.3, "r²SCAN-D4": 105.0, "LC-ωPBE-D3(BJ)": 104.0, "ωB97M-V in C-PCM": 134.1}, "energy_without_thermal_terms_by_ωB97M-V_kJ_per_mol": 49.0, "centre": "Ge2", "centre's_charge": 0.84, "centre's_neighbours": [{"atoms": "Ge2–Te3", "group": "TeH(Ge), which leaves", "length_ang": 2.671, "bond_order": 0.86, "charge": 0.43}, {"atoms": "Ge2–O1", "group": "OH", "length_ang": 1.814, "bond_order": 0.75, "charge": -0.84, "hydrogen_bonds_accepted": 1, "angle_from_the_leaving_atom": 99}, {"atoms": "Ge2–O7", "group": "OH₂", "length_ang": 2.824, "bond_order": 0.07, "charge": -0.8, "hydrogen_bonds_accepted": 1, "angle_from_the_leaving_atom": 170}, {"atoms": "Ge2–H10", "group": "H", "length_ang": 1.527, "bond_order": 0.92, "charge": -0.07, "angle_from_the_leaving_atom": 106}, {"atoms": "Ge2–H11", "group": "H", "length_ang": 1.528, "bond_order": 0.93, "charge": -0.06, "angle_from_the_leaving_atom": 106}]}, {"point": "intermediate 2", "what": "an adduct", "molecules": "Ge₂TeH₉O₂⁺ + 3 H₂O", "free_energy_at_25_C_kJ_per_mol": {"ωB97M-V": 77.6, "PBE0-D3(BJ)": 81.6, "r²SCAN-D4": 79.1, "LC-ωPBE-D3(BJ)": 78.6, "ωB97M-V in C-PCM": 91.3}, "energy_without_thermal_terms_by_ωB97M-V_kJ_per_mol": 21.8, "centre": "Ge2", "centre's_charge": 1.08, "centre's_neighbours": [{"atoms": "Ge2–Te3", "group": "TeH(Ge), which leaves", "length_ang": 3.209, "bond_order": 0.29, "charge": 0.07}, {"atoms": "Ge2–O1", "group": "OH", "length_ang": 1.807, "bond_order": 0.75, "charge": -0.83, "hydrogen_bonds_accepted": 1, "angle_from_the_leaving_atom": 87}, {"atoms": "Ge2–O7", "group": "OH₂", "length_ang": 1.962, "bond_order": 0.48, "charge": -0.69, "hydrogen_bonds_accepted": 0, "angle_from_the_leaving_atom": 176}, {"atoms": "Ge2–H10", "group": "H", "length_ang": 1.518, "bond_order": 0.92, "charge": -0.07, "angle_from_the_leaving_atom": 82}, {"atoms": "Ge2–H11", "group": "H", "length_ang": 1.519, "bond_order": 0.92, "charge": -0.06, "angle_from_the_leaving_atom": 85}], "imaginary_modes_counted_as_real_per_cm": ["18i"]}, {"point": "saddle 4", "what": "Between the two ends of its descents, Ge2–Te3 breaks.", "unstable_mode_per_cm": "145i", "that_mode_mostly_changes": ["Ge2–Te3"], "free_energy_at_25_C_kJ_per_mol": {"ωB97M-V": 84.3, "PBE0-D3(BJ)": 90.1, "r²SCAN-D4": 86.4, "LC-ωPBE-D3(BJ)": 85.9, "ωB97M-V in C-PCM": 88.5}, "energy_without_thermal_terms_by_ωB97M-V_kJ_per_mol": 33.3, "centre": "Ge2", "centre's_charge": 1.06, "centre's_neighbours": [{"atoms": "Ge2–Te3", "group": "TeH(Ge), which leaves", "length_ang": 3.152, "bond_order": 0.32, "charge": 0.09}, {"atoms": "Ge2–O1", "group": "OH", "length_ang": 1.805, "bond_order": 0.75, "charge": -0.83, "hydrogen_bonds_accepted": 1, "angle_from_the_leaving_atom": 83}, {"atoms": "Ge2–O7", "group": "OH₂", "length_ang": 1.992, "bond_order": 0.46, "charge": -0.68, "hydrogen_bonds_accepted": 0, "angle_from_the_leaving_atom": 179}, {"atoms": "Ge2–H10", "group": "H", "length_ang": 1.516, "bond_order": 0.93, "charge": -0.06, "angle_from_the_leaving_atom": 85}, {"atoms": "Ge2–H11", "group": "H", "length_ang": 1.519, "bond_order": 0.92, "charge": -0.06, "angle_from_the_leaving_atom": 86}]}, "the products' complex"], "barrier_at_25_C_kJ_per_mol": {"ωB97M-V": 106.5, "PBE0-D3(BJ)": 105.3, "r²SCAN-D4": 105.0, "LC-ωPBE-D3(BJ)": 104.0, "ωB97M-V in C-PCM": 134.1}}, "a_third_path": {"mechanism": "direct: no adduct of the new group was found to lie on the path", "points": ["the reactants' complex", {"point": "saddle 5", "what": "Between the two ends of its descents, Ge2–O8 forms, Ge2–Te3 breaks and H22 moves from O8 to O7.", "unstable_mode_per_cm": "18i", "that_mode_mostly_changes": ["Ge2–Te3"], "free_energy_at_25_C_kJ_per_mol": {"ωB97M-V": 107.9, "PBE0-D3(BJ)": 104.6, "r²SCAN-D4": 103.9, "LC-ωPBE-D3(BJ)": 108.9, "ωB97M-V in C-PCM": 128.6}, "energy_without_thermal_terms_by_ωB97M-V_kJ_per_mol": 36.0, "centre": "Ge2", "centre's_charge": 1.13, "centre's_neighbours": [{"atoms": "Ge2–Te3", "group": "Te(Ge), which leaves", "length_ang": 3.486, "bond_order": 0.19, "charge": -0.74}, {"atoms": "Ge2–O1", "group": "OH₂", "length_ang": 1.9, "bond_order": 0.56, "charge": -0.68, "hydrogen_bonds_accepted": 0, "angle_from_the_leaving_atom": 71}, {"atoms": "Ge2–O8", "group": "OH", "length_ang": 1.834, "bond_order": 0.68, "charge": -0.79, "hydrogen_bonds_accepted": 1, "angle_from_the_leaving_atom": 165}, {"atoms": "Ge2–H10", "group": "H", "length_ang": 1.517, "bond_order": 0.94, "charge": -0.05, "angle_from_the_leaving_atom": 83}, {"atoms": "Ge2–H11", "group": "H", "length_ang": 1.515, "bond_order": 0.93, "charge": -0.06, "angle_from_the_leaving_atom": 78}], "other_changing_bonds": [{"atoms": "O7–H22", "length_ang": 1.062, "bond_order": 0.58}, {"atoms": "O8–H22", "length_ang": 1.424, "bond_order": 0.24}]}, "the products' complex"], "barrier_at_25_C_kJ_per_mol": {"ωB97M-V": 107.9, "PBE0-D3(BJ)": 104.6, "r²SCAN-D4": 103.9, "LC-ωPBE-D3(BJ)": 108.9, "ωB97M-V in C-PCM": 128.6}}, "net_reaction": {"about": "That bond's reaction with the neutral reagent, between separate molecules in the continuum with no explicit water, each at 1 mol/L but for water, which is pure. Against eight measured equilibria, ωB97M-V's net reactions are 28 kJ/mol (109%) too favourable for the four in which HF replaces a borate's OH, and 6 (47%) off on average for the rest.", "smiles": "O + [OH][GeH2][Te][GeH3] >> [GeH3][TeH] + [OH][GeH2][OH]", "free_energy_at_25_C_kJ_per_mol": {"ωB97M-V": 16.5, "PBE0-D3(BJ)": 28.8, "r²SCAN-D4": 19.6, "LC-ωPBE-D3(BJ)": 19.8, "CCSD(T)": 22.8, "ωB97M-V in C-PCM": 15.9}, "energy_without_thermal_terms_by_ωB97M-V_kJ_per_mol": 40.4}, "starts_in_the_search": 9403, "doubts": ["Some of these results are doubtful; see the notes after them."], "series": ["GeH₂(OH) bound to a chalcogen, in which what changes is the group that leaves", "GeH₂(OH)–TeGeH₃ with each etchant"], "structures_ang": {"the separate cluster": ["O -0.177 -1.857 -1.475", "Ge 0.936 -0.418 -1.333", "Te 1.473 0.083 1.137", "Ge -0.880 1.077 1.620", "H 0.217 -2.649 -1.076", "H 0.113 0.700 -1.985", "H 2.254 -0.745 -2.057", "H -1.179 2.175 0.584", "H -1.946 -0.029 1.546", "H -0.809 1.664 3.039"], "the reactants' complex": ["O -0.259 -0.071 2.001", "Ge -0.335 1.815 1.801", "Te 0.597 2.512 -0.473", "Ge -1.510 1.716 -1.795", "O 2.139 -0.747 -0.920", "O -0.130 -2.214 -1.515", "O -1.775 -1.367 0.442", "O 2.033 -1.172 1.766", "H -0.890 -0.599 1.361", "H 0.561 2.279 2.950", "H -1.840 2.040 1.954", "H -1.868 2.836 -2.784", "H -2.637 1.484 -0.776", "H -1.162 0.418 -2.540", "H 2.940 -0.816 -1.464", "H 1.876 0.196 -0.955", "H 2.224 -1.054 0.802", "H 0.703 -1.705 -1.380", "H -0.461 -1.925 -2.379", "H -2.418 -0.756 0.047", "H -1.206 -1.680 -0.316", "H 2.737 -0.696 2.234", "H 0.682 -0.493 1.939"], "saddle 1": ["O -0.342 0.104 2.098", "Ge -0.321 1.874 1.772", "Te 0.914 2.328 -0.520", "Ge -1.183 1.837 -2.035", "O 2.007 -0.783 -0.680", "O -0.332 -1.891 -1.668", "O -1.930 -1.329 0.474", "O 2.028 -1.188 1.927", "H -0.954 -0.399 1.488", "H -1.751 2.405 1.624", "H 0.539 2.484 2.879", "H -2.179 1.033 -1.195", "H -0.636 1.056 -3.234", "H -1.725 3.215 -2.428", "H 2.894 -0.805 -1.074", "H 1.524 0.665 -0.630", "H 2.109 -1.013 0.294", "H -0.230 -2.845 -1.807", "H 0.556 -1.575 -1.386", "H -1.387 -1.543 -0.327", "H -2.657 -0.779 0.143", "H 1.902 -2.107 2.211", "H 1.152 -0.744 2.075"], "intermediate 1": ["O -0.491 0.214 2.102", "Ge -0.346 1.961 1.721", "Te 1.011 2.112 -0.573", "Ge -1.130 1.990 -2.134", "O 2.173 -1.941 -0.538", "O -0.292 -1.783 -1.704", "O -1.982 -1.102 0.316", "O 1.908 -1.094 2.041", "H -1.069 -0.276 1.449", "H -1.712 2.598 1.454", "H 0.540 2.573 2.804", "H -0.709 1.057 -3.272", "H -1.337 3.441 -2.575", "H -2.267 1.443 -1.270", "H 2.102 -1.632 0.402", "H 1.221 0.463 -0.599", "H 2.841 -1.367 -0.943", "H -0.268 -1.090 -2.381", "H 0.621 -1.800 -1.319", "H -1.384 -1.363 -0.432", "H -2.328 -1.935 0.669", "H 1.868 -1.827 2.673", "H 1.029 -0.643 2.109"], "saddle 2": ["O -0.625 1.262 -0.241", "Ge -1.377 -0.296 -0.722", "Te -0.995 -0.231 -3.395", "Ge 1.642 -0.294 -3.186", "O -1.748 -0.552 2.156", "O -1.744 2.282 2.046", "O 1.886 0.758 0.593", "O 1.024 -1.151 2.412", "H 0.329 1.125 0.017", "H -2.888 -0.203 -0.558", "H -0.587 -1.523 -0.281", "H 2.130 -0.872 -4.517", "H 2.031 1.171 -2.975", "H 1.956 -1.183 -1.978", "H 1.170 -2.061 2.106", "H -0.802 -0.749 2.317", "H -1.094 -1.889 -3.518", "H -1.370 2.049 1.162", "H -1.824 0.419 2.269", "H 2.389 0.312 -0.107", "H 1.674 0.049 1.245", "H 1.421 -1.121 3.297", "H -2.598 2.699 1.857"], "the products' complex": ["O 1.970 -0.212 -0.058", "Ge 1.880 -1.741 -1.048", "Te 0.491 2.376 -2.040", "Ge -1.636 0.934 -1.654", "O 0.182 -2.372 -0.913", "O 0.585 -0.123 2.097", "O -0.600 2.175 1.953", "O -0.986 -2.044 1.523", "H 1.188 -0.149 1.264", "H 2.740 -2.746 -0.295", "H 2.175 -1.391 -2.505", "H -1.482 -0.261 -2.610", "H -2.888 1.754 -2.006", "H -1.687 0.458 -0.196", "H 0.107 0.778 2.074", "H -0.402 -2.004 -1.596", "H -0.113 -0.868 1.934", "H 1.666 0.572 -0.569", "H 0.008 3.512 -0.920", "H -0.472 2.489 1.041", "H -0.182 2.849 2.513", "H -1.907 -1.765 1.399", "H -0.637 -2.219 0.610"], "saddle 3": ["O 1.863 0.250 -0.640", "Ge 0.498 1.183 -1.387", "Te -0.241 -0.561 -3.270", "Ge -2.180 -1.692 -1.850", "O 0.247 1.392 2.950", "O 0.943 -2.052 0.531", "O 1.476 2.614 0.843", "O -1.071 -0.746 1.853", "H 2.191 0.821 0.083", "H -0.706 1.319 -0.459", "H 1.004 2.414 -2.137", "H -1.535 -2.877 -1.130", "H -2.673 -0.586 -0.915", "H -3.215 -2.105 -2.900", "H -0.413 1.935 3.406", "H -0.379 -1.260 1.364", "H 0.895 -1.664 -2.764", "H 1.328 -1.268 0.069", "H -0.264 0.634 2.565", "H 2.280 3.059 1.148", "H 1.054 2.231 1.654", "H -1.678 -0.438 1.163", "H 0.579 -2.604 -0.178"], "intermediate 2": ["O 1.734 0.035 -0.634", "Ge 0.691 1.494 -0.863", "Te -0.489 0.054 -3.476", "Ge -1.678 -1.725 -1.980", "O 0.150 1.598 2.899", "O 0.745 -1.926 1.026", "O 1.301 2.340 0.800", "O -1.284 -0.541 2.186", "H 1.951 -0.387 -1.481", "H -0.749 1.354 -0.403", "H 1.243 2.523 -1.834", "H -0.639 -2.795 -1.618", "H -2.183 -0.980 -0.736", "H -2.851 -2.333 -2.766", "H -0.441 2.291 3.235", "H -0.586 -1.094 1.746", "H 0.821 -0.942 -3.726", "H 1.118 -1.249 0.412", "H -0.440 0.826 2.658", "H 2.263 2.370 0.945", "H 0.833 2.035 1.692", "H -1.910 -0.326 1.477", "H 0.400 -2.621 0.444"], "saddle 4": ["O 0.858 0.022 -0.226", "Ge -0.685 0.873 -0.618", "Te -1.127 -1.595 -2.529", "Ge 1.095 -1.027 -3.769", "O -0.314 1.738 3.051", "O 0.497 -2.179 1.343", "O -0.412 2.414 0.614", "O -1.040 -0.848 3.169", "H 1.615 0.626 -0.155", "H -1.869 0.322 0.151", "H -0.688 1.709 -1.886", "H 1.311 0.492 -3.697", "H 2.190 -1.784 -3.004", "H 0.989 -1.509 -5.224", "H -0.572 0.775 3.105", "H -1.958 -0.957 2.878", "H -2.034 -0.751 -3.642", "H 0.743 -1.416 0.767", "H 0.579 1.790 3.427", "H 0.318 3.016 0.388", "H -0.328 2.163 1.622", "H -0.501 -1.373 2.524", "H 1.333 -2.502 1.712"], "saddle 5": ["O 0.060 -0.955 -1.777", "Ge 0.113 0.943 -1.837", "Te 3.365 -0.311 -1.769", "Ge 3.007 -0.455 0.762", "O -0.930 -1.989 0.252", "O -0.730 0.104 2.009", "O -2.619 1.218 0.673", "O -1.690 1.208 -1.631", "H 1.007 -1.255 -1.848", "H 0.479 1.315 -3.261", "H 0.660 1.531 -0.552", "H 4.339 -0.372 1.546", "H 2.303 -1.770 1.176", "H 2.114 0.712 1.259", "H -0.409 -2.762 0.522", "H -0.360 -1.405 -0.897", "H -0.837 -1.331 0.983", "H -0.853 0.001 2.967", "H 0.150 0.505 1.892", "H -1.873 0.834 1.261", "H -2.781 2.138 0.949", "H -2.266 1.222 -0.328", "H -2.251 0.874 -2.350"]}, "notes_on_the_results": {"doubts": ["For saddle 5: the surface is so flat that the vibrations don't confirm it as a saddle."]}, "run_times": ["search by a learned potential (OrbMol-v2) plus a model of solvation, 2 runs (13 to 23 atoms): 310 to 1,545 s each on 16 vCPUs (AMD EPYC, Intel Xeon).", "convergence of saddles, with the descents to their ends, by B3LYP-D4 in C-PCM water, in PySCF, 5 runs (23 atoms): 429 to 1,192 s each on 8 vCPUs (AMD EPYC, Intel Xeon).", "relaxation of the lowest candidates by B3LYP-D4 in C-PCM water, in PySCF, 4 runs (23 atoms): 382 to 565 s each on 8 vCPUs (AMD EPYC).", "vibrations by B3LYP-D4 in C-PCM water, in PySCF, 9 runs (23 atoms): 609 to 1,010 s each on 16 vCPUs (AMD EPYC, Intel Xeon).", "def2-TZVPD single points in PySCF, in four functionals in SMD water, and in ωB97M-V also in C-PCM and a vacuum, 14 runs (3 to 23 atoms): 18 to 931 s each on 4 vCPUs (AMD EPYC, Intel Xeon).", "search by a learned potential (OrbMol-v2) plus a model of solvation, 4 runs (3 to 10 atoms): 10 to 240 s each on 4 vCPUs (AMD EPYC, Intel Xeon).", "relaxation of the lowest candidates by B3LYP-D4 in C-PCM water, in PySCF, 5 runs (3 to 13 atoms): 17 to 165 s each on 4 vCPUs (AMD EPYC).", "vibrations by B3LYP-D4 in C-PCM water, in PySCF, 5 runs (3 to 13 atoms): 7 to 281 s each on 4 vCPUs (AMD EPYC, Intel Xeon)."]}